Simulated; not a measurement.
{"formula": "Cu2WTe4", "space_group": "P-42m", "property": "electronic permittivity and Born charges", "method": {"name": "HSE06 perturbation theory, with the ions held, on the structure from r²SCAN+rVV10", "program": "dft", "known_error": "In our tests of HSE06 on 19 crystals without moments, the electronic permittivity was typically 2% from the measured one, and at worst 35% too low."}, "notes": ["The structure's stability wasn't tested in HSE06.", "The values leave out spin–orbit coupling.", "The remaining notes are on the crystal's structure and ground state.", "r²SCAN+rVV10 puts Cu's and Ag's filled d levels too high, so such a compound's gap is typically 0.6 to 1.1 eV too narrow, and can close."], "caution": "Some of these results are doubtful; see the notes after them.", "values": {"electronic_permittivity": null, "refractive_index": null, "principal_refractive_indices": null, "birefringence": null, "reflectance_below_the_gap": null, "electronic_polarisability_Å3_per_formula_unit": null, "electronic_permittivity_tensor": null, "born_charges_e": null}, "structure": {"cell": {"a": 5.734, "c": 6.03}, "sites": [["Cu", "2e", 0.5, 0, 0], ["W", "1a", 0, 0, 0], ["Te", "4n", 0.2499, 0.2499, 0.2611]], "relaxed_in": "r²SCAN+rVV10", "starting_structure": "a guess, made by putting other elements into another crystal's structure, and relaxing or resizing it with learned potentials"}, "ground_state": {"method": "r²SCAN+rVV10", "program": "dft", "energy_above_hull_meV_per_atom": 45, "magnetic_order": "none"}, "notes_on_the_results": {"notes": ["Those differ slightly, which adds to the error of any difference between the runs, and can by itself fail a check.", "The numbers that follow are only as calculated, and are too unsure to count as results. The response to a field didn't converge with the k-points of our usual mesh, and no finer one was run.", "Electronic permittivity ε∞, with the ions held: 8.52 in the plane of a and b and 6.93 along c, with a mean of 7.99. Well below the gap and above the vibrations, the mean gives a refractive index of 2.827, and the birefringence is 0.286, with the lower index for a field along c.", "Born charges in e, as means over directions: Cu +0.02, W +1.39 (principal values +0.67, +1.75 and +1.75), Te −0.36 (principal values −1.99, +0.18 and +0.74).", "Where the gap without exact exchange is narrow or closed, as it is here, HSE06's electronic permittivity can be far off.", "The remaining notes are on the crystal's structure and ground state.", "Another structure of this formula, one built by analogy with a form of Cu₂WSe₄, in space group I-42m, lies 10 meV per atom below the crystal."]}, "run_times": {"this_property": ["HSE06 single point (7 atoms, 36 k-points): 11 s on 16 vCPUs (Intel Xeon).", "HSE06 DFPT permittivity and Born charges with their ground state (7 atoms, 36 k-points): 7.6 min on 16 vCPUs (AMD EPYC).", "r²SCAN DFPT permittivity and Born charges with their ground state (7 atoms, 36 k-points): 3.4 min on 4 vCPUs (Intel Xeon).", "r²SCAN DFPT permittivity and Born charges with their ground state (7 atoms, 108 k-points, further k-points of its own for the field's response): 32 s on 16 vCPUs (Intel Xeon).", "Together these used 2.4 vCPU-hours."]}}